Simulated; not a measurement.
{"molecule": "ZnHF", "what": "The cross section and rate for the ionisation of fluorohydridozinc by electrons, with its polarisability, in the gas", "formula": "HFZn", "about": "Each species is calculated as one molecule in vacuum, in its lowest form found. Molecules are chosen to fill series, and some have never been made.", "series": ["The ions of MHF, in the gas", "The ions of ZnFX, in the gas", "The ions of ZnHX, in the gas", "The ions of ZnH₂₋ₙFₙ, in the gas"], "method": {"structure": "The lowest form found of the neutral, a singlet, from starts that the learned potential OrbMol-v2 proposed. It was relaxed in ωB97X-D3(BJ), in PySCF.", "cross_section": "The binary-encounter-Bethe (BEB) model of Kim and Rudd (Phys. Rev. A 50, 3954), a formula with no fitted constant, on the binding and kinetic energies of Hartree–Fock orbitals from PySCF 2.15.1. Those are in def2-TZVP. The level with the largest share (95%) of the orbital that ωB97X-D3(BJ)'s ion lacks is moved to ωB97M-V's vertical ionisation energy, as is any that lies above that, and the others keep Hartree–Fock's energies, which are often too deep. The rates depend strongly on those levels, so they're rougher than the peak. It's the total over all the ions that a collision gives, but leaves out excitation followed by autoionisation. Orbitals of like energies are listed together. Atoms beyond Ne have that basis uncontracted, and SBKJC core potentials, after Huo and Kim (Chem. Phys. Lett. 319, 576). Ionisation from those cores is left out.", "on_G₀W₀'s_levels": "The same sum, on ωB97X-D3(BJ)'s orbitals in that basis, with their binding energies from PySCF's G₀W₀ (density-fitted, by analytic continuation), and with no level moved. Each estimates a band of the photoelectron spectrum, without spin–orbit coupling, though beyond about 20 eV a real band often breaks up into satellites. Levels that DFT puts deeper than 40 eV only keep DFT's energies, and are marked so. A level's make-up is Löwdin's, in the free atoms' orbitals.", "dipole_and_polarisability": "ωB97M-V without its VV10 term, in PySCF, with all electrons in x2c-TZVPPall and diffuse functions. The polarisability is the electronic part alone, from the dipole in small static fields."}, "checks_against_measurements": ["On 13 measured peak cross sections of main-group molecules (etchants, CO2 and halides of Si, Ga, Ge and Sn), BEB on Hartree–Fock's levels is off by a mean of 1.54 Å² (20.6%), and it misses the limits that were set beforehand (20% in values, 50% in their differences, and 85% of those with the right sign). Its mean signed error is -9.8%, and its largest is 3.71 Å². Its differences between related molecules are 38% off, and 10 of the 11 that are clearly not zero have the right sign. On those 13, BEB on G₀W₀'s levels is off by 22.7%, and misses the limits too. On 7 more (alcohols, oxides of nitrogen and C2H2), which are too few to judge, the two are off by 12.5% and 20.6%, or 16.1% and 19.5% with a rough value for SiMe4.", "The rates, and the cross sections away from the peak, aren't checked.", "On 240 measured photoelectron bands up to 20 eV, of 50 small closed-shell molecules with no metal (matched in order), G₀W₀ is off by a mean of 0.24 eV (1.6%) and at most 1.0 eV, which passes the limit of 3% that was set beforehand. On 58 measured first bands of closed shells, many with heavy atoms, G₀W₀ is off by a mean of 0.15 eV (1.3%) and at most 0.5 eV, which passes the limit of 3% that was set beforehand. Radicals' aren't checked.", "On 16 measured polarisabilities (of hydrides, halides, three metallocenes and OsO4), ωB97M-V is off by a mean of 0.31 Å³ (3.6%), which passes the limit of 6% that was set beforehand, as do its trends. It had no case like this one, so this counts as unchecked."], "vertical_ionisation_energy_eV": {"ωB97M-V": 12.76, "PBE0-D3(BJ)": 12.53, "r²SCAN-D4": 12.5, "B2GP-PLYP-D3(BJ)": 12.61, "CCSD(T)": 12.65}, "Hartree–Fock_orbitals_[binding_eV,kinetic_eV,electrons]": [[12.7, 21.7, 2, "moved to the ionisation energy"], [15.2, 88.7, 4], [15.7, 96.4, 2], [22.5, 288.1, 6], [22.5, 302.8, 4], [40.2, 105.3, 2], [107.0, 151.1, 6], [159.3, 79.2, 2], [713.1, 1013.4, 2]], "BEB_cross_section_Å²": {"15 eV": 0.201, "20 eV": 0.94, "30 eV": 2.16, "50 eV": 3.39, "70 eV": 3.85, "100 eV": 4.04, "200 eV": 3.74, "500 eV": 2.62, "1000 eV": 1.74}, "its_peak": {"eV": 108, "Å²": 4.05}, "BEB_rate_coefficient_for_Maxwellian_electrons_m³_per_s": {"kT = 2 eV": {"value": 2.9e-17, "with_the_methods'_highest_and_lowest_ionisation_energies": [2.9e-17, 3.3e-17]}, "kT = 3 eV": {"value": 3.6e-16, "with_the_methods'_highest_and_lowest_ionisation_energies": [3.6e-16, 3.9e-16]}, "kT = 5 eV": {"value": 3.2e-15, "with_the_methods'_highest_and_lowest_ionisation_energies": [3.2e-15, 3.4e-15]}, "kT = 10 eV": {"value": 2.1e-14, "with_the_methods'_highest_and_lowest_ionisation_energies": [2.1e-14, 2.2e-14]}}, "on_G₀W₀'s_levels": {"G₀W₀_levels_[binding_eV,kinetic_eV,electrons,make-up]": [[12.6, 29.5, 2, "62% H 1s, 20% Zn 4s"], [13.5, 95.6, 4, "95% F 2p"], [14.2, 109.4, 2, "66% F 2p"], [18.4, 298.9, 8, "98% Zn 3d"], [18.6, 249.6, 2, "81% Zn 3d"], [34.6, 106.4, 2, "95% F 2s"], [91.3, 150.5, 6, "100% Zn 3p", "DFT's"], [138.6, 78.8, 2, "100% Zn 3s", "DFT's"], [671.9, 1012.9, 2, "100% F 1s", "DFT's"]], "BEB_cross_section_Å²": {"15 eV": 0.309, "20 eV": 1.16, "30 eV": 2.56, "50 eV": 3.92, "70 eV": 4.45, "100 eV": 4.67, "200 eV": 4.36, "500 eV": 3.07, "1000 eV": 2.04}, "its_peak": {"eV": 112, "Å²": 4.69}, "BEB_rate_coefficient_for_Maxwellian_electrons_m³_per_s": {"kT = 2 eV": 3.9e-17, "kT = 3 eV": 4.7e-16, "kT = 5 eV": 4e-15, "kT = 10 eV": 2.5e-14}, "agreement": "Its first level, at 12.60 eV, is 1% below ωB97M-V's vertical ionisation energy. Its peak is 16% above that on Hartree–Fock's levels, and its rate at kT = 3 eV is 29% above theirs."}, "in_ωB97M-V": {"dipole_moment_D": 2.2, "mean_polarisability_Å³": 3.66}, "atoms_in_ωB97X-D3(BJ)_Å": "Zn 0.000 0.000 0.000; H -0.859 -1.198 -0.311; F 1.001 1.396 0.360", "run_times": ["ωB97X-D3(BJ) relaxations of a neutral species, with its vibrations, and its single points in four functionals and with spin–orbit coupling, and its ions at that structure, its Hartree–Fock orbitals and its dipole in small fields, in PySCF (3 atoms): 70 s on 4 vCPUs (AMD EPYC).", "ωB97X-D3(BJ) single points of a neutral and its cation, with the neutral's Hartree–Fock orbitals and G0W0 levels, in PySCF (3 atoms): 19 s on 4 vCPUs (AMD EPYC)."]}